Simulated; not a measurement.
{"material": "amorphous SiO₂/largely crystalline HfO₂ with an oxide layer of 50% Ce and 50% Y", "family": "dipole layers between amorphous silica and largely crystalline hafnia", "design": {"dopant": "Y", "codopant": "Ce", "share": 50}, "added_cations_1e14_per_cm2": {"Ce": 3.63, "Y": 3.63}, "method": "Learned potentials made this structure. NEP89 quenched the two films, and PET-MAD relaxed them, and then, with every mass set to 25 u, melted the middle of the stack at 5000 K, held it at 3200 K for 4.5 ps, cooled it to 1400 K in 9 ps and then to 100 K, and relaxed it. r²SCAN at 500 eV (PAW, Γ point, dipole correction) then relaxed it for up to 12 steps, towards 0.12 eV/Å. Atoms tagged 0 stayed where the potentials put them, and those tagged 2 moved as one body. The undoped stacks' and crystalline oxides' values were calculated beforehand in the DFT code, with the same PAW files. A threshold shift is the vacuum step of a blank, which is the same stack with a layer of HfO₂, less this stack's.", "check_against_measurements": "This method missed its check: for six elements, differences between mean shifts were 0.32 V off, where 0.25 was allowed and predicting no change gives 0.44. That supports a large change's direction, and not its size. The other quantities are unchecked. No measured shift was compared for Ce. Measured with Y alone, in other stacks: −0.14 V for 0.1 nm of its oxide, and −0.22 V for 0.7 nm (Zheng et al., IEEE Transactions on Electron Devices, 2022).", "limits": "There is no silicon channel, gate metal or fixed charge, and the layer was put at the interface by hand. The potentials have no explicit long-range electrostatics. PET-MAD's energies favour large dipoles more than r²SCAN's do, so it probably exaggerates differences between layers. The slab's free faces can set its gap. The melt's height is fixed by an assumed volume for each oxide, which the added thickness mostly repeats.", "note": "This is one small glass. Its step scatters from glass to glass by 0.6 to 1.2 V, depending on the layer, so only the mean of many is a prediction. A state's shares are as the DFT code divides it among the atoms, and another division would give other shares.", "zero_of_the_shifts": "The blank only adds HfO₂ to HfO₂, which should shift nothing, yet its vacuum step lies 0.26 ± 0.05 V from that of the stack with no layer, for an unknown cause. So the zero of these shifts is unsure by about that much, and those from the blank were mostly more negative than the measured ones.", "threshold_shift_of_all_cells_V": {"mean": -0.413, "standard_error": 0.062, "cells": 125, "mean_from_the_stack_with_no_layer": -0.145}, "r2SCAN": {"vacuum_step_hafnia_less_silica_eV": -0.831, "slab_gap_eV": 1.298, "highest_filled_state_shares": {"O": 0.96, "Si": 0.0, "Hf": 0.04, "Ce": 0.0, "Y": 0.0}, "lowest_empty_state_shares": {"O": 0.04, "Si": 0.0, "Hf": 0.0, "Ce": 0.96, "Y": 0.0}, "threshold_shift_V": -0.399, "largest_force_left_eV_per_angstrom": 0.119, "dopants": {"Ce": {"effective_coordination_number": 4.96, "oxygen_bond_angstrom": 2.234, "share_of_its_oxygens_on_Si": 0.31, "share_of_its_oxygens_on_Hf": 0.44}, "Y": {"effective_coordination_number": 5.89, "oxygen_bond_angstrom": 2.298, "share_of_its_oxygens_on_Si": 0.39, "share_of_its_oxygens_on_Hf": 0.57}}, "Si_O_Si_bridges": 43, "oxygens_on_one_Si": 10, "O_O_bonds": 0}, "structure_from_the_learned_potentials": {"cell_angstrom": [10.5, 10.5, 29.0], "elements": "O Si O O Si Si O O O O O Si O Si O Si O O Si O O O O Si Si O Si O Si O Si O O O Si Si O O Si O O O Si O Si O Si Si Si O O O Si Si O O O Si O O O O O O O Si O O O O O O O O O Hf Hf O O O O O O O O Hf O O O O O O O Hf O O O O O O Hf Hf O O O O Hf O Hf Hf O O O Hf Hf O O O O Hf O O O Hf O Hf O O O Hf Hf Hf O Hf O Hf O Hf Hf Hf Hf O O Hf O O O O O O O O Ce Y O O O Y Ce O O Ce Y O Ce Y", "tags": "1000001100100110001011011011110010101011100100010011000011100010000010102122111222221221122212122111122111111221111212211121222222222211112211111111111111111111111111", "positions_angstrom": [[8.36, 9.435, 9.478], [5.124, 1.172, 6.062], [5.323, 3.706, 8.4], [8.865, 1.651, 5.765], [7.66, 2.62, 6.284], [10.136, 1.412, 6.735], [8.03, 1.951, 11.98], [3.57, 0.49, 10.258], [8.237, 4.099, 6.032], [4.528, 6.225, 8.406], [10.306, 8.782, 11.81], [8.641, 9.618, 7.892], [7.549, 8.554, 5.04], [3.079, 1.073, 11.695], [2.673, 2.607, 11.577], [0.167, 6.698, 8.426], [8.772, 8.165, 7.19], [3.753, 8.69, 8.867], [2.853, 9.96, 9.23], [9.89, 0.076, 7.614], [8.633, 3.505, 9.921], [9.939, 0.874, 13.334], [0.75, 8.021, 7.63], [9.219, 0.989, 14.836], [1.346, 9.23, 11.63], [2.434, 0.303, 7.926], [7.313, 8.656, 10.456], [8.114, 7.439, 11.249], [2.186, 4.02, 10.885], [3.303, 4.335, 9.758], [5.025, 7.752, 8.451], [9.002, 6.321, 5.222], [6.353, 1.918, 10.122], [10.246, 2.674, 7.764], [9.722, 1.933, 12.129], [6.013, 2.256, 8.597], [1.783, 0.196, 12.251], [3.163, 4.462, 7.003], [10.106, 2.872, 9.488], [2.326, 5.081, 12.07], [6.714, 9.455, 11.71], [3.552, 1.296, 5.682], [1.809, 5.321, 6.701], [4.171, 0.743, 12.826], [9.44, 5.14, 6.25], [1.423, 5.681, 8.254], [2.34, 0.419, 6.316], [9.738, 7.287, 11.441], [8.935, 7.883, 5.582], [7.305, 10.165, 7.168], [1.594, 9.339, 10.036], [10.037, 6.336, 12.692], [4.047, 4.688, 8.395], [1.264, 8.144, 6.081], [5.156, 1.198, 7.7], [0.493, 4.634, 5.98], [6.184, 7.949, 9.549], [7.391, 2.988, 10.861], [10.196, 1.586, 10.56], [9.471, 5.82, 7.728], [0.996, 1.225, 5.91], [10.416, 8.448, 5.177], [8.098, 2.781, 19.258], [2.024, 6.709, 5.834], [6.22, 2.295, 5.572], [6.49, 9.203, 6.119], [7.465, 2.416, 7.888], [5.609, 8.139, 6.975], [10.334, 6.926, 9.973], [2.268, 9.375, 5.794], [0.812, 3.811, 10.009], [5.518, 10.246, 5.385], [4.42, 5.027, 23.91], [0.65, 3.214, 18.027], [6.904, 10.276, 22.142], [8.379, 3.277, 23.529], [7.183, 4.718, 18.572], [0.465, 8.432, 20.325], [2.954, 5.516, 15.231], [1.654, 3.273, 22.143], [4.422, 8.525, 23.906], [6.902, 3.278, 22.146], [9.627, 3.285, 21.942], [4.422, 1.526, 23.907], [1.399, 6.712, 17.754], [5.79, 5.027, 22.436], [4.38, 10.278, 21.949], [10.144, 3.391, 12.582], [0.693, 4.99, 20.349], [1.655, 6.773, 22.145], [1.98, 1.521, 23.957], [9.674, 1.528, 23.895], [0.186, 1.515, 20.229], [0.541, 5.024, 22.428], [3.172, 5.699, 19.911], [7.234, 8.528, 23.957], [1.979, 5.021, 23.958], [5.504, 4.641, 15.461], [0.372, 5.177, 15.215], [5.448, 1.437, 20.263], [1.441, 1.321, 17.189], [0.544, 8.522, 22.426], [4.376, 6.779, 21.951], [5.76, 4.996, 20.257], [5.497, 8.607, 20.373], [5.927, 2.614, 14.05], [4.47, 5.942, 16.496], [8.906, 5.184, 19.26], [6.851, 1.281, 18.776], [0.545, 1.523, 22.425], [7.235, 1.526, 23.956], [7.289, 5.558, 13.615], [2.148, 2.683, 15.962], [10.09, 10.184, 19.718], [4.803, 6.827, 19.81], [1.98, 8.524, 23.957], [4.079, 7.99, 16.534], [6.904, 6.776, 22.147], [1.657, 10.274, 22.14], [1.669, 4.469, 16.561], [10.316, 0.872, 16.013], [5.396, 10.208, 18.272], [9.673, 5.029, 23.902], [9.954, 3.504, 19.677], [9.675, 8.525, 23.897], [8.38, 6.775, 23.53], [4.375, 3.282, 21.951], [9.627, 6.777, 21.941], [7.233, 5.026, 23.96], [3.125, 3.272, 23.535], [8.381, 10.275, 23.527], [5.792, 1.526, 22.435], [9.63, 10.277, 21.941], [3.127, 10.272, 23.533], [7.838, 4.413, 16.697], [6.701, 2.994, 15.949], [2.995, 1.282, 18.949], [1.485, 6.712, 19.738], [3.126, 6.772, 23.535], [5.793, 8.527, 22.434], [4.121, 10.247, 19.768], [5.821, 3.116, 18.029], [3.465, 4.643, 17.631], [2.174, 8.549, 17.177], [4.941, 6.68, 13.353], [3.121, 8.372, 19.2], [7.028, 7.651, 15.65], [2.294, 8.251, 12.511], [1.749, 8.212, 15.19], [7.979, 10.401, 14.69], [5.418, 9.514, 14.419], [2.715, 10.414, 16.271], [6.806, 7.58, 13.521], [1.62, 6.366, 13.691], [6.447, 4.096, 11.504], [5.827, 6.344, 18.091], [6.883, 1.131, 16.751], [6.401, 0.634, 13.127], [3.175, 9.561, 14.304], [0.845, 9.928, 18.118], [8.298, 10.366, 18.975], [5.201, 4.538, 13.258], [4.059, 3.378, 19.5], [8.511, 2.493, 14.92], [6.367, 9.388, 16.462], [9.191, 4.54, 14.107]]}, "structure_after_r2SCAN": {"cell_angstrom": [10.5, 10.5, 29.0], "elements": "O Si O O Si Si O O O O O Si O Si O Si O O Si O O O O Si Si O Si O Si O Si O O O Si Si O O Si O O O Si O Si O Si Si Si O O O Si Si O O O Si O O O O O O O Si O O O O O O O O O Hf Hf O O O O O O O O Hf O O O O O O O Hf O O O O O O Hf Hf O O O O Hf O Hf Hf O O O Hf Hf O O O O Hf O O O Hf O Hf O O O Hf Hf Hf O Hf O Hf O Hf Hf Hf Hf O O Hf O O O O O O O O Ce Y O O O Y Ce O O Ce Y O Ce Y", "tags": "1000001100100110001011011011110010101011100100010011000011100010000010102122111222221221122212122111122111111221111212211121222222222211112211111111111111111111111111", "positions_angstrom": [[8.371, 9.481, 9.477], [5.124, 1.172, 6.062], [5.323, 3.706, 8.4], [8.865, 1.651, 5.765], [7.66, 2.62, 6.284], [10.136, 1.412, 6.735], [8.024, 2.104, 11.943], [3.586, 0.469, 10.25], [8.237, 4.099, 6.032], [4.528, 6.225, 8.406], [10.32, 8.779, 11.818], [8.641, 9.618, 7.892], [7.549, 8.554, 5.04], [3.126, 1.018, 11.711], [2.729, 2.562, 11.586], [0.167, 6.698, 8.426], [8.772, 8.165, 7.19], [3.753, 8.69, 8.867], [2.847, 9.955, 9.223], [9.89, 0.076, 7.614], [8.649, 3.584, 9.874], [9.91, 0.86, 13.182], [0.75, 8.021, 7.63], [9.261, 0.996, 14.699], [1.362, 9.222, 11.596], [2.434, 0.303, 7.926], [7.301, 8.723, 10.425], [8.102, 7.495, 11.188], [2.22, 3.96, 10.88], [3.32, 4.301, 9.753], [5.025, 7.752, 8.451], [9.002, 6.321, 5.222], [6.373, 1.941, 10.118], [10.246, 2.674, 7.764], [9.712, 2.011, 12.071], [6.013, 2.256, 8.597], [1.83, 0.152, 12.255], [3.163, 4.462, 7.003], [10.107, 2.906, 9.461], [2.434, 5.034, 12.05], [6.738, 9.536, 11.679], [3.552, 1.296, 5.682], [1.809, 5.321, 6.701], [4.256, 0.633, 12.788], [9.44, 5.14, 6.25], [1.423, 5.681, 8.254], [2.34, 0.419, 6.316], [9.711, 7.317, 11.403], [8.935, 7.883, 5.582], [7.305, 10.165, 7.168], [1.555, 9.372, 9.999], [9.936, 6.333, 12.635], [4.047, 4.688, 8.395], [1.264, 8.144, 6.081], [5.156, 1.198, 7.7], [0.493, 4.634, 5.98], [6.172, 7.99, 9.552], [7.377, 3.091, 10.795], [10.164, 1.621, 10.516], [9.471, 5.82, 7.728], [0.996, 1.225, 5.91], [10.416, 8.448, 5.177], [8.112, 2.851, 18.933], [2.024, 6.709, 5.834], [6.22, 2.295, 5.572], [6.49, 9.203, 6.119], [7.465, 2.416, 7.888], [5.609, 8.139, 6.975], [10.338, 6.932, 9.967], [2.268, 9.375, 5.794], [0.84, 3.801, 10.014], [5.518, 10.246, 5.385], [4.455, 5.08, 23.581], [0.736, 3.261, 17.779], [6.939, 10.329, 21.813], [8.414, 3.33, 23.2], [7.217, 4.792, 18.23], [0.48, 8.496, 19.993], [2.951, 5.54, 14.972], [1.69, 3.326, 21.814], [4.457, 8.578, 23.578], [6.936, 3.331, 21.818], [9.662, 3.338, 21.613], [4.458, 1.579, 23.578], [1.411, 6.744, 17.496], [5.824, 5.08, 22.108], [4.415, 10.332, 21.621], [10.187, 3.427, 12.593], [0.696, 5.029, 20.031], [1.69, 6.826, 21.817], [2.015, 1.574, 23.628], [9.709, 1.582, 23.566], [0.183, 1.549, 19.891], [0.576, 5.077, 22.1], [3.184, 5.744, 19.657], [7.269, 8.581, 23.629], [2.014, 5.074, 23.63], [5.482, 4.733, 15.21], [0.335, 5.197, 15.09], [5.473, 1.499, 19.949], [1.585, 1.372, 16.943], [0.579, 8.576, 22.097], [4.411, 6.832, 21.622], [5.798, 5.046, 19.911], [5.544, 8.643, 20.04], [5.791, 2.708, 13.802], [4.453, 6.039, 16.219], [8.951, 5.239, 18.86], [6.851, 1.373, 18.471], [0.58, 1.576, 22.097], [7.27, 1.579, 23.628], [7.211, 5.582, 13.41], [2.276, 2.745, 15.729], [10.071, 10.23, 19.398], [4.811, 6.876, 19.501], [2.015, 8.578, 23.628], [4.042, 8.053, 16.185], [6.938, 6.829, 21.818], [1.692, 10.327, 21.812], [1.711, 4.499, 16.358], [10.366, 1.044, 15.849], [5.462, 10.244, 17.987], [9.708, 5.082, 23.574], [9.974, 3.548, 19.367], [9.71, 8.578, 23.569], [8.415, 6.828, 23.201], [4.41, 3.335, 21.623], [9.662, 6.831, 21.612], [7.268, 5.079, 23.631], [3.16, 3.326, 23.207], [8.416, 10.328, 23.198], [5.827, 1.579, 22.106], [9.665, 10.33, 21.612], [3.162, 10.326, 23.204], [7.841, 4.43, 16.32], [6.59, 3.036, 15.675], [3.048, 1.32, 18.628], [1.491, 6.748, 19.471], [3.162, 6.826, 23.207], [5.828, 8.58, 22.106], [4.18, 10.278, 19.461], [5.828, 3.171, 17.717], [3.509, 4.745, 17.391], [2.131, 8.605, 16.938], [4.912, 6.891, 13.343], [3.168, 8.423, 18.884], [7.287, 7.623, 15.531], [2.338, 8.175, 12.349], [1.717, 8.2, 14.977], [8.147, 10.283, 14.655], [5.666, 9.493, 14.383], [2.733, 10.406, 15.976], [6.9, 7.62, 13.436], [1.522, 6.363, 13.554], [6.384, 4.214, 11.328], [5.85, 6.43, 17.767], [6.825, 1.172, 16.443], [6.483, 0.709, 13.11], [3.426, 9.294, 14.173], [0.853, 9.994, 17.834], [8.287, 10.383, 18.548], [5.059, 4.676, 13.045], [4.083, 3.462, 19.236], [8.368, 2.403, 14.664], [6.758, 9.407, 16.378], [9.1, 4.558, 14.092]]}, "run_times": ["melt and quench of 2 cells with the learned potential PET-MAD, 64 runs (166 atoms): 2,122 to 6,489 s each on 4 vCPUs (AMD EPYC, Intel Xeon).", "r²SCAN relaxation, 128 runs (166 atoms): 437 to 18,633 s each on 16 vCPUs (AMD EPYC, Intel Xeon).", "HSE06 single point, 4 runs (166 atoms): 492 to 839 s each on 16 vCPUs (AMD EPYC)."]}